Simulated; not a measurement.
{"formula": "ZnMn(SeO4)2", "space_group": "I-4m2", "property": "orbital make-up of the electronic states", "method": {"name": "r²SCAN+U (U = 1.7 eV on Mn), with Löwdin's projections of the states", "program": "our DFT code", "known_error": "In our tests on eleven compounds of Cr to Ni, VASP's U, which acts on other orbitals than our DFT code's, gave the d states 1 to 9 points more of the valence edge, in one made the lowest empty state another band's, and moved the d states' centre up by up to 0.4 eV and the anion's p down by up to 0.6 in the five where those were compared, while another choice of orbitals often changes a share by 10 to 60% of itself."}, "notes": ["Our DFT code projects the states on free atoms' orbitals, made orthogonal by Löwdin's method, and our own script averages over energy, so counts and shares are approximate.", "A shell's centre is the mean energy of the middle 80% of its filled states, over all its element's atoms, and its marks are the means around their 10% and 90% points. Its count includes its share of the bonds, so a formally empty shell has one too.", "What a shell has below the lowest energy that is counted, as in the 2s bands of N, O and F, is left out, so its count can be short.", "In our tests against measurement (in arXiv:1505.05245 and arXiv:2007.11150), r²SCAN put the d states of Zn and Cd 1.6 to 3.2 eV too high.", "Energies are from the valence-band top, and states are counted down to −12 eV, or −17 for Zn 3d. A shell may have gaps between its marks, so its centre is a mean and needn't be a level. Weight in a distant band can pull a mark far out, and the centre too.", "The U lowers the filled states of the shell that it acts on and raises the empty ones, so these figures depend on its size.", "The shares of the highest filled and the lowest empty state are means over any states that are degenerate with them. Those within 0.3 eV can differ, since a flatter band nearby can outweigh that state.", "These states are calculated without spin–orbit coupling, which would split Se 4p.", "The remaining notes are on the crystal's structure and ground state.", "In our tests on oxides of divalent Mn or Ni, the gap in r²SCAN with a U was mostly too narrow, by up to 1.8 eV.", "r²SCAN+U can choose the wrong magnetic order, or give one to a crystal that really has none."], "caution": "Some of these results are doubtful; see the notes after them.", "values": {"filled_shells": {"Zn 3d": {"electrons_per_atom": 10.0, "centre_eV": -4.89, "lower_mark_eV": -5.8, "upper_mark_eV": -3.6}, "Mn 3d": {"electrons_per_atom": 5.1, "centre_eV": -1.41, "lower_mark_eV": -4.0, "upper_mark_eV": -0.2}, "Se 4p": {"electrons_per_atom": 1.4, "centre_eV": -6.2, "lower_mark_eV": -7.1, "upper_mark_eV": -3.5}, "O 2p": {"electrons_per_atom": 4.9, "centre_eV": -3.12, "lower_mark_eV": -7.1, "upper_mark_eV": -1.0}}, "shares_within_0.3_eV_of_the_valence_band_top_percent": {"Mn 3d": 50, "O 2p": 46, "Zn 3d": 1, "Se 4p": 1, "the rest": 3}, "shares_within_0.3_eV_of_the_conduction_band_bottom_percent": {"O 2p": 24, "the rest": 75}, "shares_of_the_highest_filled_state_percent": {"Mn 3d": 58, "O 2p": 36, "Se 4p": 1, "the rest": 4}, "shares_of_the_lowest_empty_state_percent": {"O 2p": 21, "Mn 3d": 1, "the rest": 78}}, "structure": {"cell": {"a": 6.844, "c": 6.066}, "sites": [["Zn", "2a", 0, 0, 0], ["Mn", "2c", 0, 0.5, 0.25], ["Se", "2b", 0, 0, 0.5], ["Se", "2d", 0, 0.5, 0.75], ["O", "8i", 0.1837, 0, 0.6757], ["O", "8i", 0.314, 0, 0.077]], "relaxed_in": "r²SCAN+U (U = 1.7 eV on Mn)", "starting_structure": "a calculated one from the Alexandria database"}, "ground_state": {"method": "r²SCAN+U", "program": "our DFT code", "energy_above_hull_meV_per_atom": 118, "magnetic_order": "antiferromagnetic"}, "notes_on_the_results": {"notes": ["The rest of the states lies in shells that aren't named, such as most elements' outer s, or in no orbital, as between the atoms. At the conduction-band bottom it is so large that the named shells are a poor description. Most metals' empty p shells aren't projected on, so their neighbours' counts and shares take in part of that weight."]}, "run_times": {"this_property": ["Our DFT code, r²SCAN+U single point with density of states (24 atoms, 75 k-points, 726-point k-mesh for the density of states, spin-polarised): 2.7 min on 16 vCPUs (AMD EPYC)."]}}